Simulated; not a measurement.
{"formula": "YGaI", "space_group": "P-3m1", "property": "electron–phonon coupling and superconductivity", "method": {"name": "An attempt at harmonic phonons and their coupling to the electrons by linear response in r²SCAN, without spin–orbit coupling, and then at the isotropic Eliashberg equations, with an assumed μ* of 0.13, the conventional value (arXiv:cond-mat/9604124), which we take at the phonons' root mean square energy", "program": "dft"}, "notes": ["The second relaxation and the linear response have no dispersion forces."], "caution": "Some of these results are doubtful; see the notes after them.", "structure": {"cell": {"a": 4.158, "c": 11.46}, "sites": [["Y", "2c", 0, 0, 0.1756], ["Ga", "2d", "1/3", "2/3", 0.0286], ["I", "2d", "1/3", "2/3", 0.6499]], "relaxed_in": "r²SCAN+rVV10", "starting_structure": "a calculated one from the Materials Project"}, "values": {"electron_phonon_coupling_lambda": null, "superconducting_temperature_K": null}, "ground_state": {"method": "r²SCAN+rVV10", "program": "dft", "energy_above_hull_meV_per_atom": 0, "magnetic_order": "none"}, "notes_on_the_results": {"notes": ["No value is given. It is a semimetal or a poor metal, with a plasma energy of 1.1 eV in r²SCAN, whose few carriers depend too much on the functional and the mesh.", "The run's numbers follow all the same. They may be far off.", "The DFT code relaxed the crystal again in r²SCAN, where its volume is 4.0% larger, its cell's proportions change by 2% and its atoms move by up to 0.10 Å. Linear response gave its harmonic phonons and their coupling to the electrons, on a mesh that stands for a supercell 12 Å wide. The electrons' smearing of 0.4 eV, with which the phonons were calculated, can hide a weak charge-density wave. For the sums over the Fermi surface, the phonons and their coupling were interpolated onto a much denser mesh.", "Coupling: λ = 0.15, with 0.22 states per eV per atom at r²SCAN's Fermi level. The phonons that couple have a logarithmic mean of 15.8 meV and a root mean square of 18.2 meV, so λ⟨ω²⟩ = 49 meV². That product goes inversely as the mass of the atoms that move, so it weighs light atoms most, and compares the strength of scattering only between crystals of like masses. The highest phonon is 30.9 meV.", "Phonons under 17.0 meV give half of λ. By wavevector, the 11% of the zone that couples most strongly gives half. The three lowest of the 18 branches give 7%. By the atoms that move, Y gives 0.05, Ga gives 0.07 and I gives 0.03.", "Transition: the isotropic Eliashberg equations give none down to 0.1 K with an assumed repulsion of μ* = 0.13, or even 0.10.", "The coupling makes the electrons 1 + λ = 1.15 times as heavy, and with that their heat capacity over the temperature is γ = 1.77 mJ/(mol K²) per formula unit. The bands alone give a plasma energy of E = 1.1 eV and a Fermi speed of v = 0.24 × 10⁶ m/s, in the mean over directions. With no isotropic transition, no gap, penetration depth or coherence length is given.", "With an eighth of the points on the mesh for the Fermi surface, λ comes out 1% higher. The full mesh's density of states is within 3% of the converged one. The phonons' own mesh wasn't refined. The phonons were calculated directly at none of the wavevectors that would double the primitive cell, so an instability there could be missed."], "on_the_method": {"known_error": "In our tests on 39 superconductors it gave 0.3 to 5.5 times the measured transition temperature, and typically 1.3 times, on 20 its λ was typically 1.5 times the value inferred from experiment, and a few metals that hardly superconduct, or don't, got transitions of up to 12 K. Those runs had passed the checks that this one failed."}}, "run_times": {"this_property": ["r²SCAN single point (6 atoms, 72 k-points): 7 s on 4 vCPUs (Intel Xeon).", "r²SCAN relaxation (6 atoms, 243 k-points, 6 steps): 22 s on 4 vCPUs (Intel Xeon).", "r²SCAN relaxation (6 atoms, 576 k-points, 2 steps): 16 s on 16 vCPUs (Intel Xeon).", "r²SCAN DFPT electron–phonon coupling with its ground state, Boltzmann resistivity and Eliashberg equations (6 atoms, 243 k-points, 9-point q-mesh, 4,608-point fine k- and q-mesh): 13 min on 60 vCPUs (AMD EPYC).", "Together these used 13 vCPU-hours."]}}